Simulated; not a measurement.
{"formula": "Ta4MoS8", "space_group": "P6_3/mmc", "property": "magnetic moments under pressure", "method": {"name": "r²SCAN, from cells of slightly less and more volume with the shape and atoms relaxed, at 0 K", "program": "dft", "known_error": "In our tests of r²SCAN on three strongly magnetic metals, the net moment's fall with pressure was within 12% of the measured one in two of them, but three times too small in YFe₂, and in 29 crystals whose d ln m/d ln V was 1 or more, another meta-GGA found no magnetic order in half, and typically differed by a factor of two in the rest."}, "notes": ["The values leave out spin–orbit coupling.", "The remaining notes are on the crystal's structure and ground state.", "A non-collinear magnetic order, of which none was calculated, may be lower.", "r²SCAN can give a metal moments that are too large, or that the real one lacks, and can choose the wrong order."], "structure": {"cell": {"a": 6.651, "c": 12.376}, "sites": [["Ta", "2b", 0, 0, 0.25], ["Ta", "6h", 0.4936, 0.9872, 0.25], ["Mo", "2a", 0, 0, 0], ["S", "4f", "1/3", "2/3", 0.1205], ["S", "12k", 0.1677, 0.3354, 0.6243]], "relaxed_in": "r²SCAN", "starting_structure": "a guess, made by putting other elements into another crystal's structure, and relaxing or resizing it with learned potentials"}, "values": {"log_moment_slope_with_log_volume": 1.61, "hydrostatic_bulk_modulus_GPa": 96.3}, "ground_state": {"method": "r²SCAN", "program": "dft", "energy_above_hull_meV_per_atom": 0, "magnetic_order": "antiferromagnetic"}, "notes_on_the_results": {"notes": ["With 2% less and more volume (steps of 0.02 in ln V), and the shape and atoms relaxed, in the same magnetic order, the pressure changes by +2.03 and −1.83 GPa, which is a bulk modulus of 96.3 GPa. Each 1% of volume changes a by 0.26% and c by 0.49%.", "The integral of the spin density's size, which is 0.21 μB per atom, changes by −3.19% when squeezed and by +3.24% when stretched, so d ln m/d ln V is 1.61.", "The remaining notes are on the crystal's structure and ground state.", "Spin–orbit coupling takes the ground state's density of states at the Fermi level from 0.13 to 0.10 per eV per atom."]}, "run_times": {"this_property": ["r²SCAN relaxation in a fixed cell, 6 runs (52 atoms, 108 k-points, spin-polarised): from 97 s (4 steps) to 2.7 min (3 steps) on 16 vCPUs, summing to 12 min."]}}